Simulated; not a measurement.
{"series": "Core levels after adsorption of the compounds M(OMe)4 on α-cristobalite SiO₂(101) with 4.9 single silanols per nm²", "what_changes": "the central atom M", "about": "These values are gathered from the members' own records, and the series may have further members that aren't given here. A pair of members is compared in the methods that have both. The methods disagree on it if two put it in opposite orders, each by more than any stated margin, and it's otherwise too close to tell if one is within that margin. Signs are counted likewise. A percentage is null where the mean size is within the margin. Agreement between methods doesn't show that they're right.", "quantities": [{"quantity": "shift of the named atom's line from the free molecule's, in eV", "methods_and_checks": ["Plane-wave PAW DFT in VASP 6.6.1, as the difference of total energies with and without a core hole, corrected on a surface for the hole's periodic images. Each functional takes the same structure, which r²SCAN+rVV10 in our DFT code relaxed, mostly from a learned potential's proposal. Each element's binding energies are tied to one measured line, so the functionals' agreement on their size shows little, and it's their changes between members that test them. The runs have a frozen core, and on our test molecules r²SCAN's 2p shifts of Al, Si, P and S were on average 6 to 7% larger than all-electron PySCF's, by up to 0.6 eV, and some metals' were off by as large a share or more. A small shift whose initial- and final-state parts nearly cancel can be off by a larger one. A member with unlike atoms of an element gives the sort that its note names. Unless the quantity names an element, that atom can be of another element from one member to the next, as the one that binds comes first. Outside metals each face has its own zero, its vacuum level, so a change of binding energy between faces includes that of their potentials, and spectra wouldn't show it as it stands. Members can differ in their site and coverage, and their own records have the known errors."], "members": [{"member": "Sn(OMe)4", "note": "3d5/2 of Sn in Sn(OMe)4, bonded to 4 O, and to 2 O of the surface; counted from free Sn(OMe)4's Sn bonded to 4 O; its sort is unchecked against measurements", "r²SCAN": -0.2, "HSE06": -0.21, "PBEsol": -0.26}, {"member": "Hf(OMe)4", "note": "4f7/2 of Hf in Hf(OMe)4, bonded to 4 O, and to 2 O of the surface; counted from free Hf(OMe)4's Hf bonded to 4 O; its sort is unchecked against measurements", "r²SCAN": 0.17, "HSE06": 0.18, "PBEsol": 0.14}], "agreement": {"margin": 0.1, "all methods": {"on_each_member's_sign": {"agree": 2, "disagree": 0}, "on_each_pair's_order": {"agree": 1, "disagree": 0}}, "HSE06 against r²SCAN": {"on_each_member's_sign": {"agree": 2, "disagree": 0}, "on_each_pair's_order": {"agree": 1, "disagree": 0}, "mean_difference": 0.0, "mean_absolute_difference_as_percent_of_the_mean_size": 5.4, "mean_absolute_difference_in_changes_between_members_as_percent_of_their_mean_size": 5.4}, "PBEsol against r²SCAN": {"on_each_member's_sign": {"agree": 2, "disagree": 0}, "on_each_pair's_order": {"agree": 1, "disagree": 0}, "mean_difference": -0.045, "mean_absolute_difference_as_percent_of_the_mean_size": 24.3, "mean_absolute_difference_in_changes_between_members_as_percent_of_their_mean_size": 8.1}}}, {"quantity": "O 1s binding energy from the clean face's vacuum level, in eV", "methods_and_checks": ["Plane-wave PAW DFT in VASP 6.6.1, as the difference of total energies with and without a core hole, corrected on a surface for the hole's periodic images. Each functional takes the same structure, which r²SCAN+rVV10 in our DFT code relaxed, mostly from a learned potential's proposal. Each element's binding energies are tied to one measured line, so the functionals' agreement on their size shows little, and it's their changes between members that test them. The runs have a frozen core, and on our test molecules r²SCAN's 2p shifts of Al, Si, P and S were on average 6 to 7% larger than all-electron PySCF's, by up to 0.6 eV, and some metals' were off by as large a share or more. A small shift whose initial- and final-state parts nearly cancel can be off by a larger one. A member with unlike atoms of an element gives the sort that its note names. Unless the quantity names an element, that atom can be of another element from one member to the next, as the one that binds comes first. Outside metals each face has its own zero, its vacuum level, so a change of binding energy between faces includes that of their potentials, and spectra wouldn't show it as it stands. Members can differ in their site and coverage, and their own records have the known errors."], "members": [{"member": "Sn(OMe)4", "note": "1s of O in Sn(OMe)4, bonded to C and Sn; its sort is unchecked against measurements", "r²SCAN": 536.91, "HSE06": 536.91, "PBEsol": 537.03}, {"member": "Hf(OMe)4", "note": "1s of O in Hf(OMe)4, bonded to C and Hf; its sort is unchecked against measurements", "r²SCAN": 536.63, "HSE06": 536.6, "PBEsol": 536.74}], "agreement": {"margin": 0.1, "all methods": {"on_each_member's_sign": {"agree": 2, "disagree": 0}, "on_each_pair's_order": {"agree": 1, "disagree": 0}}, "HSE06 against r²SCAN": {"on_each_member's_sign": {"agree": 2, "disagree": 0}, "on_each_pair's_order": {"agree": 1, "disagree": 0}, "mean_difference": -0.015, "mean_absolute_difference_as_percent_of_the_mean_size": 0.0, "mean_absolute_difference_in_changes_between_members_as_percent_of_their_mean_size": 10.7}, "PBEsol against r²SCAN": {"on_each_member's_sign": {"agree": 2, "disagree": 0}, "on_each_pair's_order": {"agree": 1, "disagree": 0}, "mean_difference": 0.115, "mean_absolute_difference_as_percent_of_the_mean_size": 0.0, "mean_absolute_difference_in_changes_between_members_as_percent_of_their_mean_size": 3.6}}}, {"quantity": "C 1s binding energy from the clean face's vacuum level, in eV", "methods_and_checks": ["Plane-wave PAW DFT in VASP 6.6.1, as the difference of total energies with and without a core hole, corrected on a surface for the hole's periodic images. Each functional takes the same structure, which r²SCAN+rVV10 in our DFT code relaxed, mostly from a learned potential's proposal. Each element's binding energies are tied to one measured line, so the functionals' agreement on their size shows little, and it's their changes between members that test them. The runs have a frozen core, and on our test molecules r²SCAN's 2p shifts of Al, Si, P and S were on average 6 to 7% larger than all-electron PySCF's, by up to 0.6 eV, and some metals' were off by as large a share or more. A small shift whose initial- and final-state parts nearly cancel can be off by a larger one. A member with unlike atoms of an element gives the sort that its note names. Unless the quantity names an element, that atom can be of another element from one member to the next, as the one that binds comes first. Outside metals each face has its own zero, its vacuum level, so a change of binding energy between faces includes that of their potentials, and spectra wouldn't show it as it stands. Members can differ in their site and coverage, and their own records have the known errors."], "members": [{"member": "Sn(OMe)4", "note": "1s of C in Sn(OMe)4, bonded to 3 H and O; its sort is unchecked against measurements", "r²SCAN": 291.55, "HSE06": 291.57, "PBEsol": 291.47}, {"member": "Hf(OMe)4", "note": "1s of C in Hf(OMe)4, bonded to 3 H and O; its sort is unchecked against measurements", "r²SCAN": 291.4, "HSE06": 291.41, "PBEsol": 291.32}], "agreement": {"margin": 0.1, "all methods": {"on_each_member's_sign": {"agree": 2, "disagree": 0}, "on_each_pair's_order": {"agree": 1, "disagree": 0}}, "HSE06 against r²SCAN": {"on_each_member's_sign": {"agree": 2, "disagree": 0}, "on_each_pair's_order": {"agree": 1, "disagree": 0}, "mean_difference": 0.015, "mean_absolute_difference_as_percent_of_the_mean_size": 0.0, "mean_absolute_difference_in_changes_between_members_as_percent_of_their_mean_size": 6.7}, "PBEsol against r²SCAN": {"on_each_member's_sign": {"agree": 2, "disagree": 0}, "on_each_pair's_order": {"agree": 1, "disagree": 0}, "mean_difference": -0.08, "mean_absolute_difference_as_percent_of_the_mean_size": 0.0, "mean_absolute_difference_in_changes_between_members_as_percent_of_their_mean_size": 0.0}}}, {"quantity": "shift from the substrate's own line, of a surface atom that the species has changed, in eV", "methods_and_checks": ["Plane-wave PAW DFT in VASP 6.6.1, as the difference of total energies with and without a core hole, corrected on a surface for the hole's periodic images. Each functional takes the same structure, which r²SCAN+rVV10 in our DFT code relaxed, mostly from a learned potential's proposal. Each element's binding energies are tied to one measured line, so the functionals' agreement on their size shows little, and it's their changes between members that test them. The runs have a frozen core, and on our test molecules r²SCAN's 2p shifts of Al, Si, P and S were on average 6 to 7% larger than all-electron PySCF's, by up to 0.6 eV, and some metals' were off by as large a share or more. A small shift whose initial- and final-state parts nearly cancel can be off by a larger one. A member with unlike atoms of an element gives the sort that its note names. Unless the quantity names an element, that atom can be of another element from one member to the next, as the one that binds comes first. Outside metals each face has its own zero, its vacuum level, so a change of binding energy between faces includes that of their potentials, and spectra wouldn't show it as it stands. Members can differ in their site and coverage, and their own records have the known errors."], "members": [{"member": "Sn(OMe)4", "note": "1s of surface O bonded to H and Si, and to Sn of the species; the mean of 1 at 0.79 and 1 at 1.52 in r²SCAN; its sort is unchecked against measurements", "r²SCAN": 1.16, "HSE06": 1.17, "PBEsol": 1.07}, {"member": "Hf(OMe)4", "note": "1s of surface O bonded to H and Si, and to Hf of the species; its sort is unchecked against measurements", "r²SCAN": 1.23, "HSE06": 1.25, "PBEsol": 1.13}], "agreement": {"margin": 0.1, "all methods": {"on_each_member's_sign": {"agree": 2, "disagree": 0}, "on_each_pair's_order": {"agree": 0, "disagree": 0, "too_close_to_tell": 1}}, "HSE06 against r²SCAN": {"on_each_member's_sign": {"agree": 2, "disagree": 0}, "on_each_pair's_order": {"agree": 0, "disagree": 0, "too_close_to_tell": 1}, "mean_difference": 0.015, "mean_absolute_difference_as_percent_of_the_mean_size": 1.3, "mean_absolute_difference_in_changes_between_members_as_percent_of_their_mean_size": null}, "PBEsol against r²SCAN": {"on_each_member's_sign": {"agree": 2, "disagree": 0}, "on_each_pair's_order": {"agree": 0, "disagree": 0, "too_close_to_tell": 1}, "mean_difference": -0.095, "mean_absolute_difference_as_percent_of_the_mean_size": 7.9, "mean_absolute_difference_in_changes_between_members_as_percent_of_their_mean_size": null}}}]}